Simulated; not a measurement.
{"formula": "LaSc2Ag2Sn2", "space_group": "R-3m", "property": "electric field gradients and quadrupole couplings", "method": {"name": "r²SCAN", "program": "dft", "known_error": "In our tests on 74 crystals, 83 quadrupole couplings of various elements lay typically 10% from the measured ones, and within 25% four times in five, though small ones can be far off."}, "notes": ["The gradients are for atoms at rest. Vzz is the tensor's principal value of largest size. A coupling is the size of eQVzz/h, for the isotope's tabulated quadrupole moment Q (Stone, IAEA, INDC(NDS)-0833, 2021).", "Spin–orbit coupling is left out, which can move the gradients at and beside Sn. In our tests it moved some heavy elements' by next to nothing, and Bi's in Bi₂Se₃ by over half."], "caution": "Some of these results are doubtful; see the notes after them.", "values": {"sites": {"La": {"Vzz_1e21_V_per_m2": -1.19, "asymmetry": 0.0, "isotope": "139La", "quadrupole_coupling_size_MHz": 5.91, "highest_NQR_line_MHz": 1.27}, "Sc": {"Vzz_1e21_V_per_m2": 0.52, "asymmetry": 0.0, "Vzz_axis": "along c (towards a neighbouring Sn)", "isotope": "45Sc", "quadrupole_coupling_size_MHz": 2.75, "highest_NQR_line_MHz": 0.589}, "Ag": {"Vzz_1e21_V_per_m2": -2.57, "asymmetry": 0.0}, "Sn": {"Vzz_1e21_V_per_m2": -8.17, "asymmetry": 0.0}}}, "structure": {"cell": {"a": 4.732, "c": 25.979}, "sites": [["La", "3a", 0, 0, 0], ["Sc", "6c", 0, 0, 0.1369], ["Ag", "6c", 0, 0, 0.4444], ["Sn", "6c", 0, 0, 0.2574]], "relaxed_in": "r²SCAN", "starting_structure": "a calculated one from the Alexandria database"}, "ground_state": {"method": "r²SCAN", "program": "dft", "energy_above_hull_meV_per_atom": 87, "magnetic_order": "none"}, "notes_on_the_results": {"notes": ["At La, Ag and Sn, a coarser mesh of k-points may change the gradient by up to a quarter, or by 0.04 × 10²¹ V/m² where it is small."]}, "run_times": {"this_property": ["r²SCAN single point with electric field gradients (7 atoms, 2,916 k-points): 18 s on 16 vCPUs (Intel Xeon).", "r²SCAN single point with electric field gradients (7 atoms, 1,323 k-points): 20 s on 4 vCPUs (AMD EPYC).", "Together these used 6.1 vCPU-minutes."]}}